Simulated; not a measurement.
{"subject": "A step of wet etching: the Si–Br bond of Si(SiH₃)₃–Br, attacked in water by F⁻, with 3 further water molecules", "context": "The cluster is a free molecule that stands for one site of silicon after a halogen's etch, with no lattice to hold it. The etchant is met in ammonium fluoride and buffered HF. Clusters and etchants are crossed systematically, so this needn't be a workable etch, and one step's rate isn't a film's etch rate.", "cluster_smiles": "[SiH3][Si:1]([SiH3])([SiH3])[Br:2]", "etchant_smiles": "[F-:3]", "numbered_atoms": "1 is the centre, 2 leaves it, and 3 or an atom like it attacks. Protons on N, O, S and halogens are free to move, so the names are of the starting forms.", "total_charge": -1, "method": {"search": "A learned potential (OrbMol-v2), with a correction for the solvent that we fitted to DFT, searched at random for the complexes, intermediates and saddles, with protons passing directly or by way of the other molecules. It kept only paths on which the named etchant breaks the named bond, though a water may bind the centre too, and which leave the cluster's other bonds whole. So an attack by another of the molecules, on another bond or on a capping group may be faster. Most of that search ran on a quicker network that we taught to copy the potential, which then refined the lowest. All structures are closed shells, so no path by way of radicals, or of the solid's own electrons and holes, was searched.", "structures_and_vibrations": "B3LYP-D4 in PySCF, in a C-PCM continuum of water with SMD's radii (but at least 2 Å for metals), then converged the lowest candidates, followed each saddle downhill to both its ends by relaxations in short steps, and gave the vibrations, by differences of its forces. Its basis is def2-SVP on H to F, and def2-TZVP on heavier atoms without the main groups' f functions, with diffuse functions on N, chalcogens and halogens. Every structure, vibration and energy here is from DFT or beyond. ", "energies": "Final energies are single points by PySCF, in the def2-TZVPD basis with density fitting, in SMD's continuum of water at 25 °C, with SMD18's radii for Br and I and at least 2 Å for each metal. Elements past Kr have def2's scalar-relativistic core potentials, and there is no other relativity, no spin–orbit coupling and no counterpoise correction. The second continuum is C-PCM, with 1.2 times the van der Waals radii (1.32 Å for H, and at least 2.4 Å for metals) and no surface tensions. The values in a vacuum are on the same structures. There most ions with two or more negative charges don't bind their last electrons, which only the basis holds in. CCSD(T) is a composite estimate of its basis limit in a vacuum, with ωB97M-V's solvation energy added: Hartree–Fock in quadruple zeta, MP2's correlation extrapolated from triple and quadruple zeta (both by PySCF), and Psi4's DLPNO-CCSD(T) less its local MP2 in triple zeta, with its normal cut-offs, but for a tight one on pairs and looser ones on triples. The bases are jun-cc-pV(n+d)Z for H, B to F and Al to Cl, cc-pwCVnZ for the d block, and aug-cc-pwCVnZ less its highest diffuse shell for the heavier p block, with core potentials from Cu on. The d block's outer cores and the heavier p block's d shells are correlated, and other cores are frozen. On 14 small reactions of ours, the local approximation was 0.014 eV (0.6% of their mean size) from canonical CCSD(T) on average, and at most 0.04 eV (3%), and bound every complex a little too weakly.", "charges_and_bond_orders": "Charges, Wiberg's bond orders (both in intrinsic atomic orbitals) and frontier levels are ωB97M-V's in SMD. Atoms are numbered by their lines in that point's own structure, and angles are in degrees.", "free_energies": "A free energy adds to each method's energy the zero-point and thermal terms of a rigid rotor and harmonic oscillator, with Grimme's free-rotor entropy for soft modes, at 1 mol/L. Each state is the lowest arrangement that was found for it, with no symmetry number or entropy of conformers, so values are for one bond. Changes of conformer and of hydrogen bonds, the moves of protons away from an intermediate's centre or within the reactants' and products' complexes, and a metal's uptake of water are all taken to be fast.", "barriers_and_rates": "The barrier is the largest rise in free energy along the path, from the separate reactants, their complex, or any intermediate that is reached before that rise's top. B3LYP-D4, with estimated thermal terms, judges which minima off the path are so reached. But where such a minimum seemed deep enough to raise the barrier, and its way in lay within about 30 kJ/mol of that top, ωB97M-V at 25 °C settles it for all methods. Every method's barrier is along the path that is lowest by ωB97M-V, which needn't be its own lowest. Rates are Eyring's, with no tunnelling or recrossing. The continuum is that of pure water at 25 °C at every temperature, which is a rough stand-in for a hot or concentrated bath, and its own entropy is counted in the energy. Bringing molecules together costs a gas's entropy here, so a barrier from the separate reactants probably grows too fast with temperature, by roughly 15 kJ/mol in 100 K, and these rates give no reliable activation energy."}, "known_errors": "These calculations missed their check against measurements, in every method. On 31 measured rates of molecules in water, ωB97M-V's barriers are 13 kJ/mol (17%) off on average, which is over a hundredfold in rate. It orders 49 of 53 clearly different pairs of molecules' rates rightly, but its differences are about as far off as the measured ones are large. Against 19 etch rates of Si, Ge and their compounds, each taken as one site's barrier, it's 27 kJ/mol (30%) off, and orders only 16 of 21 clear pairs rightly, so it doesn't predict selectivities. Its 22 activation energies are 30 kJ/mol (51%) too low on average. No molecule tested an oxidation, fluoride's attack on Si, or any bond of Si or Ge but Si–O, and nothing tested HfO₂, ZrO₂, a low-k film or any III–V compound but AlN. In our own tests, three new searches in place of the one, with an earlier and less thorough way of following them up, moved 102 barriers by 4 kJ/mol (6%) on average, 13 of them by over 10, and by at most 26. Converging and vibrating the structures again in a triple-zeta basis on every atom moved 21 smaller cases' barriers by 1.2 kJ/mol (1.4%) on average, and by at most 4. The forces leave out the grid's response. Adding it, on a finer grid, moved 34 structures' free energies by 0.3 kJ/mol on average (0.4% of a typical barrier), and by at most 3.", "separate_reactants": {"about": "The zero of every level is the cluster alone at 1 mol/L, and the etchant together with its waters at 1 mol/L, each in the continuum.", "cluster": {"centre": "Si2", "centre's_charge": 0.14, "centre's_neighbours": [{"atoms": "Si2–Br5", "group": "Br, which leaves", "length_ang": 2.303, "bond_order": 0.86, "charge": -0.32, "hydrogen_bonds_accepted": 0}, {"atoms": "Si2–Si1", "group": "SiH₃", "length_ang": 2.346, "bond_order": 0.97, "charge": 0.42, "angle_from_the_leaving_atom": 106}, {"atoms": "Si2–Si3", "group": "SiH₃", "length_ang": 2.346, "bond_order": 0.97, "charge": 0.42, "angle_from_the_leaving_atom": 106}, {"atoms": "Si2–Si4", "group": "SiH₃", "length_ang": 2.346, "bond_order": 0.97, "charge": 0.42, "angle_from_the_leaving_atom": 106}], "highest_filled_eV": -9.547, "lowest_empty_eV": 0.407}, "etchant_with_its_waters": {"molecules": "F⁻ + 3 H₂O", "highest_filled_eV": -11.043, "imaginary_modes_counted_as_real_per_cm": ["44i"]}}, "mechanism": "associative: the centre takes a new group, and the bond breaks afterwards", "lowest_path_found": [{"point": "held point 1", "what": "No lower saddle was found for this part, in which Si2–F6 forms. In its place this is the structure relaxed with Si2–F6 held apart, from which DFT falls to the bonded side when it's let go.", "force_left_on_that_bond_eV_per_ang": 0.03, "free_energy_at_25_C_kJ_per_mol": {"ωB97M-V": 35.6, "PBE0-D3(BJ)": 39.7, "r²SCAN-D4": 36.3, "LC-ωPBE-D3(BJ)": 38.6, "CCSD(T)": 40.6, "ωB97M-V in C-PCM": 41.7}, "energy_without_thermal_terms_by_ωB97M-V_kJ_per_mol": -26.6, "centre": "Si2", "centre's_charge": 0.14, "centre's_neighbours": [{"atoms": "Si2–Br5", "group": "Br, which leaves", "length_ang": 2.325, "bond_order": 0.83, "charge": -0.34, "hydrogen_bonds_accepted": 0}, {"atoms": "Si2–Si1", "group": "SiH₃", "length_ang": 2.349, "bond_order": 0.97, "charge": 0.42, "angle_from_the_leaving_atom": 103}, {"atoms": "Si2–Si3", "group": "SiH₃", "length_ang": 2.347, "bond_order": 0.97, "charge": 0.42, "angle_from_the_leaving_atom": 102}, {"atoms": "Si2–Si4", "group": "SiH₃", "length_ang": 2.347, "bond_order": 0.97, "charge": 0.43, "angle_from_the_leaving_atom": 101}, {"atoms": "Si2–F6", "group": "F", "length_ang": 3.679, "bond_order": 0, "charge": -0.7, "hydrogen_bonds_accepted": 3, "angle_from_the_leaving_atom": 177}], "other_imaginary_modes_counted_as_real_per_cm": ["17i"]}, {"point": "intermediate 1", "what": "an adduct", "molecules": "Si₄H₉BrF⁻ + 3 H₂O", "free_energy_at_25_C_kJ_per_mol": {"ωB97M-V": -39.2, "PBE0-D3(BJ)": -23.7, "r²SCAN-D4": -28.7, "LC-ωPBE-D3(BJ)": -25.0, "CCSD(T)": -29.0, "ωB97M-V in C-PCM": -48.9}, "energy_without_thermal_terms_by_ωB97M-V_kJ_per_mol": -111.9, "centre": "Si2", "centre's_charge": 0.46, "centre's_neighbours": [{"atoms": "Si2–Br5", "group": "Br, which leaves", "length_ang": 2.984, "bond_order": 0.2, "charge": -0.68, "hydrogen_bonds_accepted": 1}, {"atoms": "Si2–Si1", "group": "SiH₃", "length_ang": 2.346, "bond_order": 0.97, "charge": 0.39, "angle_from_the_leaving_atom": 78}, {"atoms": "Si2–Si3", "group": "SiH₃", "length_ang": 2.346, "bond_order": 0.97, "charge": 0.39, "angle_from_the_leaving_atom": 78}, {"atoms": "Si2–Si4", "group": "SiH₃", "length_ang": 2.347, "bond_order": 0.97, "charge": 0.4, "angle_from_the_leaving_atom": 80}, {"atoms": "Si2–F6", "group": "F", "length_ang": 1.712, "bond_order": 0.48, "charge": -0.62, "hydrogen_bonds_accepted": 1, "angle_from_the_leaving_atom": 177}]}, {"point": "held point 2", "what": "No clearly lower saddle was found for this part, in which Si2–Br5 breaks. So B3LYP-D4 held that bond at a series of lengths, and relaxed each structure from its neighbour, starting from an arrangement that the learned potential had searched for. All of that scan lies under a minimum with the bond whole, in another arrangement, so this is that minimum, with the bond held. Any barrier between the two arrangements isn't counted.", "scan's_lengths_ang": [2.99, 3.01], "scan's_B3LYP-D4_energies_above_a_minimum_with_the_bond_whole_kJ_per_mol": [-5.1, -5.2], "free_energy_at_25_C_kJ_per_mol": {"ωB97M-V": -38.4, "PBE0-D3(BJ)": -22.9, "r²SCAN-D4": -28.0, "LC-ωPBE-D3(BJ)": -24.3, "CCSD(T)": -28.2, "ωB97M-V in C-PCM": -48.2}, "energy_without_thermal_terms_by_ωB97M-V_kJ_per_mol": -111.9, "centre": "Si2", "centre's_charge": 0.46, "centre's_neighbours": [{"atoms": "Si2–Br5", "group": "Br, which leaves", "length_ang": 2.984, "bond_order": 0.2, "charge": -0.68, "hydrogen_bonds_accepted": 1}, {"atoms": "Si2–Si1", "group": "SiH₃", "length_ang": 2.346, "bond_order": 0.97, "charge": 0.39, "angle_from_the_leaving_atom": 78}, {"atoms": "Si2–Si3", "group": "SiH₃", "length_ang": 2.346, "bond_order": 0.97, "charge": 0.39, "angle_from_the_leaving_atom": 78}, {"atoms": "Si2–Si4", "group": "SiH₃", "length_ang": 2.347, "bond_order": 0.97, "charge": 0.4, "angle_from_the_leaving_atom": 80}, {"atoms": "Si2–F6", "group": "F", "length_ang": 1.712, "bond_order": 0.48, "charge": -0.62, "hydrogen_bonds_accepted": 1, "angle_from_the_leaving_atom": 177}]}, {"point": "the products' complex", "molecules": "Si₄H₉F + Br⁻ + 3 H₂O", "free_energy_at_25_C_kJ_per_mol": {"ωB97M-V": -43.4, "PBE0-D3(BJ)": -30.8, "r²SCAN-D4": -34.3, "LC-ωPBE-D3(BJ)": -30.3, "CCSD(T)": -34.8, "ωB97M-V in C-PCM": -54.1}, "energy_without_thermal_terms_by_ωB97M-V_kJ_per_mol": -114.3, "centre": "Si2", "centre's_charge": 0.51, "centre's_neighbours": [{"atoms": "Si2–Br5", "group": "Br, which leaves", "length_ang": 3.145, "bond_order": 0.14, "charge": -0.67, "hydrogen_bonds_accepted": 2}, {"atoms": "Si2–Si1", "group": "SiH₃", "length_ang": 2.349, "bond_order": 0.97, "charge": 0.38}, {"atoms": "Si2–Si3", "group": "SiH₃", "length_ang": 2.35, "bond_order": 0.97, "charge": 0.38}, {"atoms": "Si2–Si4", "group": "SiH₃", "length_ang": 2.349, "bond_order": 0.97, "charge": 0.38}, {"atoms": "Si2–F6", "group": "F", "length_ang": 1.683, "bond_order": 0.53, "charge": -0.62, "hydrogen_bonds_accepted": 0}]}], "barrier": {"at_25_C_kJ_per_mol": {"ωB97M-V": 35.6, "PBE0-D3(BJ)": 39.7, "r²SCAN-D4": 36.3, "LC-ωPBE-D3(BJ)": 38.6, "CCSD(T)": 40.6, "ωB97M-V in C-PCM": 41.7}, "range_over_the_methods_kJ_per_mol": 6.1, "that_range_as_percent_of_ωB97M-V's_barrier": 17, "by_ωB97M-V_it_runs": "from the separate reactants to held point 1", "its_parts_by_ωB97M-V_kJ_per_mol": {"energy_in_a_vacuum": -68.5, "the_continuum": 41.9, "zero_point_energy": 6.9, "thermal_enthalpy": 0.2, "minus_T_times_entropy": 55.1}, "the_same_rise_by_the_structures'_B3LYP-D4_kJ_per_mol": 44.8}, "rates": [{"celsius": 25, "barrier_by_ωB97M-V_kJ_per_mol": 35.6, "log10_of_the_rate_per_second_with_1_mol_per_L_of_etchant": {"ωB97M-V": 6.6, "PBE0-D3(BJ)": 5.8, "r²SCAN-D4": 6.4, "LC-ωPBE-D3(BJ)": 6.0, "CCSD(T)": 5.7, "ωB97M-V in C-PCM": 5.5}, "log10_of_the_dilute_rate_constant_from_the_separate_reactants_by_ωB97M-V_L_per_mol_s": 6.6}, {"celsius": 80, "barrier_by_ωB97M-V_kJ_per_mol": 45.9, "log10_of_the_rate_per_second_with_1_mol_per_L_of_etchant": {"ωB97M-V": 6.1, "PBE0-D3(BJ)": 5.5, "r²SCAN-D4": 6.0, "LC-ωPBE-D3(BJ)": 5.6, "CCSD(T)": 5.3, "ωB97M-V in C-PCM": 5.2}}], "no_reactants'_complex": "By ωB97M-V at 25 °C, the lowest that was found lies above both the separate reactants and a saddle or held point that leads on from it, so it's left out, and the path starts from the separate reactants.", "net_reaction": {"about": "That bond's reaction with the neutral reagent, between separate molecules in the continuum with no explicit water, each at 1 mol/L but for water, which is pure. Against eight measured equilibria, ωB97M-V's net reactions are 28 kJ/mol (109%) too favourable for the four in which HF replaces a borate's OH, and 6 (47%) off on average for the rest. Against the NBS tables (Wagman et al., J. Phys. Chem. Ref. Data 11, Suppl. 2, 1982), ωB97M-V in SMD hydrates a lone HF 14 kJ/mol (43%) too weakly, and a water 4 kJ/mol (16%) too strongly, which by itself makes the side with HF too high.", "smiles": "F + [SiH3][Si]([SiH3])([SiH3])Br >> Br + F[Si]([SiH3])([SiH3])[SiH3]", "free_energy_at_25_C_kJ_per_mol": {"ωB97M-V": -4.9, "PBE0-D3(BJ)": 5.1, "r²SCAN-D4": -7.2, "LC-ωPBE-D3(BJ)": -0.6, "CCSD(T)": -0.7, "ωB97M-V in C-PCM": -8.6}, "energy_without_thermal_terms_by_ωB97M-V_kJ_per_mol": 3.7}, "starts_in_the_search": 10546, "doubts": ["Some of these results are doubtful; see the notes after them."], "series": ["Si–Br, with H or SiH₃ on the centre, in which what changes is the number of SiH₃ groups on the centre", "Si(SiH₃)₃–Br with each etchant"], "structures_ang": {"the separate cluster": ["Si 1.921 -0.595 1.038", "Si -0.146 0.277 0.353", "Si -1.798 -1.371 0.111", "Si 0.032 1.670 -1.526", "Br -0.856 1.632 2.076", "H 1.742 -1.371 2.292", "H 2.877 0.517 1.278", "H 2.455 -1.486 -0.024", "H -1.923 -2.139 1.376", "H -3.098 -0.729 -0.208", "H -1.415 -2.291 -0.992", "H 0.496 0.867 -2.688", "H -1.294 2.265 -1.833", "H 1.008 2.754 -1.251"], "held point 1": ["Si -1.565 -1.740 -1.044", "Si 0.397 -1.551 0.232", "Si 2.223 -0.700 -0.972", "Si 0.105 -0.824 2.444", "Br 1.022 -3.765 0.566", "F -0.595 1.977 -0.092", "O -0.424 2.175 -2.662", "O 1.660 1.938 1.170", "O -2.966 1.387 0.751", "H -1.312 -2.725 -2.128", "H -1.953 -0.443 -1.646", "H -2.670 -2.242 -0.186", "H 1.937 0.624 -1.574", "H 2.513 -1.666 -2.065", "H 3.412 -0.611 -0.089", "H 1.424 -0.786 3.125", "H -0.557 0.497 2.544", "H -0.749 -1.838 3.118", "H -0.476 2.083 -1.668", "H 0.375 1.688 -2.910", "H 2.311 2.288 0.545", "H 0.794 1.956 0.673", "H -2.873 0.691 1.417", "H -2.034 1.583 0.449"], "intermediate 1": ["Si -1.340 -0.628 1.417", "Si -0.653 -0.673 -0.825", "Si 1.111 0.619 -1.675", "Si -2.459 -0.831 -2.316", "Br -1.759 2.089 -0.590", "F 0.044 -2.234 -0.908", "O 2.482 0.620 2.072", "O 2.087 -2.020 1.056", "O 0.642 2.773 1.674", "H -0.664 0.399 2.243", "H -2.809 -0.426 1.502", "H -1.047 -1.955 2.037", "H 0.691 1.279 -2.938", "H 2.247 -0.291 -2.016", "H 1.635 1.645 -0.747", "H -3.759 -0.601 -1.633", "H -2.508 -2.201 -2.908", "H -2.331 0.130 -3.442", "H 1.454 -2.282 0.363", "H 1.780 1.272 1.865", "H -0.054 2.594 1.006", "H 1.822 -2.537 1.833", "H 1.173 3.483 1.281", "H 2.215 -0.222 1.650"], "held point 2": ["Si -1.340 -0.628 1.417", "Si -0.653 -0.673 -0.825", "Si 1.111 0.619 -1.675", "Si -2.459 -0.831 -2.316", "Br -1.759 2.089 -0.590", "F 0.044 -2.234 -0.908", "O 2.482 0.620 2.072", "O 2.087 -2.020 1.056", "O 0.642 2.773 1.674", "H -0.664 0.399 2.243", "H -2.809 -0.426 1.502", "H -1.047 -1.955 2.037", "H 0.691 1.279 -2.938", "H 2.247 -0.291 -2.016", "H 1.635 1.645 -0.747", "H -3.759 -0.601 -1.633", "H -2.508 -2.201 -2.908", "H -2.331 0.130 -3.442", "H 1.454 -2.282 0.363", "H 1.780 1.272 1.865", "H -0.054 2.594 1.006", "H 1.822 -2.537 1.833", "H 1.173 3.483 1.281", "H 2.215 -0.222 1.650"], "the products' complex": ["Si 1.400 -0.619 -1.039", "Si 0.503 -2.081 0.566", "Si -1.484 -3.148 -0.094", "Si 0.508 -1.289 2.778", "Br -1.607 0.250 0.530", "F 1.625 -3.334 0.607", "O 0.697 3.768 -1.327", "O -1.256 2.051 -2.254", "O 0.400 2.887 1.323", "H 1.720 0.716 -0.478", "H 2.676 -1.206 -1.548", "H 0.497 -0.455 -2.206", "H -2.005 -2.616 -1.379", "H -1.200 -4.600 -0.301", "H -2.546 -3.053 0.940", "H -0.819 -1.433 3.428", "H 1.477 -2.106 3.569", "H 0.948 0.126 2.873", "H 0.380 4.674 -1.463", "H -0.002 3.191 -1.722", "H -0.889 1.455 -2.925", "H -1.396 1.475 -1.469", "H 0.536 3.249 0.418", "H -0.160 2.099 1.174"]}, "notes_on_the_results": {"doubts": ["The highest point of the climb is held point 1, and no saddle, so the barrier is only a rough one."]}, "run_times": ["search by a learned potential (OrbMol-v2) plus a model of solvation (24 atoms): 717 s on 32 vCPUs (AMD EPYC).", "convergence of saddles, with the descents to their ends, by B3LYP-D4 in C-PCM water, in PySCF, 2 runs (24 atoms): 583 to 819 s each on 8 vCPUs (Intel Xeon).", "relaxation of the lowest candidates by B3LYP-D4 in C-PCM water, in PySCF, 4 runs (14 to 24 atoms): 30 to 1,157 s each on 8 vCPUs (AMD EPYC, Intel Xeon).", "vibrations by B3LYP-D4 in C-PCM water, in PySCF, 7 runs (14 to 24 atoms): 146 to 1,471 s each on 16 vCPUs (AMD EPYC, Intel Xeon).", "def2-TZVPD single points in PySCF, in four functionals in SMD water, and in ωB97M-V also in C-PCM and a vacuum, 10 runs (2 to 24 atoms): 11 to 753 s each on 4 vCPUs (AMD EPYC, Intel Xeon).", "search by a learned potential (OrbMol-v2) plus a model of solvation, 5 runs (10 to 24 atoms): 19 to 549 s each on 16 vCPUs (AMD EPYC, Intel Xeon).", "relaxed scan of a bond by B3LYP-D4 in C-PCM water, in PySCF (24 atoms): 91 s on 8 vCPUs (AMD EPYC).", "relaxation of the lowest candidates by B3LYP-D4 in C-PCM water, in PySCF, 4 runs (2 to 14 atoms): 12 to 149 s each on 4 vCPUs (AMD EPYC, Intel Xeon).", "vibrations by B3LYP-D4 in C-PCM water, in PySCF, 3 runs (2 to 10 atoms): 7 to 75 s each on 4 vCPUs (AMD EPYC, Intel Xeon).", "search by a learned potential (OrbMol-v2) plus a model of solvation, 2 runs (2 atoms): 11 to 18 s each on 4 vCPUs (AMD EPYC)."]}